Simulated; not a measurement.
{"step": "CHCHC(CCH)CHC* → CHCC(CH)CHC* + CH*", "face": "Ru(10-15)", "about": "Part of a network of reactions for the thermal atomic layer deposition of Ru on itself. The slab was cut from the crystal at rev-vdW-DF2's lattice (a = 2.711, c = 4.276 Å), and is 7.2 Å thick, with its lowest 50% of atoms held. It has narrow (0001) terraces, between steps of both close-packed sorts. In rev-vdW-DF2's tests of this slab with Cl, CO and an adatom, a finer k-mesh than the energies' moved an energy of adsorption by up to 0.01 eV (0.6%), a wider cell (where the site was the same) by 0.01 eV (0.6%), and more held layers by 0.13 eV (7.0%), where the percentages are of those energies' mean size.", "method": "Plane-wave PAW DFT in our DFT code. rev-vdW-DF2 made the structures and vibrations, from starts that learned potentials proposed, and r²SCAN+rVV10, optB88-vdW and RPBE are single points on those structures. optB88-vdW is close kin to rev-vdW-DF2, so their agreement shows little, and RPBE has no dispersion, so it binds large fragments too weakly. A star marks what is adsorbed. Each fragment is alone in its cell on a clean face, where a film that grows is crowded and rough. Energies are electronic, with no zero-point energy unless they say so. The slab is Ru80, with its lowest 40 atoms held, in a cell of 1.35 nm² by 22.5 Å, with a dipole correction. Its k-mesh is 2×2 shifted for structures and 3×3 for energies, which are extrapolated from a Gaussian smearing of 0.2 eV. Each energy had a search for lower electronic states. rev-vdW-DF2's also tested for a magnet, and the other methods have spin only where it found one. Wavenumbers are with the slab held still, so by the reduced mass the stretch of a bond to one of its atoms is too low, by up to about half where that atom is much the lighter. Reactants and products are each at their lowest found, and apart, from runs that aren't among those timed here. Atoms count as bonded within 1.22 times the sum of their covalent radii plus 0.1 Å, and hollows of different stacking aren't told apart.", "search": "The learned potential PET-MAD began 18 scans and 40 guesses with the bonds half made, and refined the lowest, which it also tried at 24 other places. Another learned potential climbed from 32 copies of the lowest tops. DFT tried 4 of the lowest paths, and a lower one may exist. Moves between sites and conformers are taken to be faster than the step. One calculator jumped between all these structures, which is the likely cause of any warning on its trajectory's energy.", "known_errors": ["Against 15 barriers of small molecules on Ru, Rh, Ir and NiAl, derived from measurements (three are those of functionals that match molecular beams, one of them RPBE), the mean absolute error was 0.41 eV (46% of the mean size) in rev-vdW-DF2, 0.50 (55%) in r²SCAN+rVV10, 0.35 (39%) in optB88-vdW and 0.16 (18%) in RPBE. On average rev-vdW-DF2 put the 7 from the gas 0.56 eV (77%) too low, the 5 splittings on the surface 0.29 eV (31%) too low and the 3 recombinations 0.28 eV (22%) too high. In rev-vdW-DF2, 29 differences between them of over 0.2 eV (0.87 on average) were 58% off, and 86% had the right sign. So rev-vdW-DF2 missed our pass mark (0.2 eV and 25%, with differences under 50% off and 85% right in sign). RPBE met it. Trends between faces are barely tested. No measured case had a halogen, a precursor or a large ligand, or was on Mo or a silicide.", "A random 162 steps were searched again on PET-MAD alone, about three times as hard and from another seed. In rev-vdW-DF2 its top was over 0.1 eV lower (about 14% of a typical barrier) in 24, and that much higher in 11. Only 10 of the lower ones were converged saddles that lead to the products, and those were at most 0.5 eV lower.", "As a test of the program alone, VASP made r²SCAN+rVV10 single points on the same structures for 1099 steps of smaller fragments without spin. Its barriers differed from our DFT code's by a mean 0.004 eV (0.6% of their mean size), and by at most 0.03."], "outcome": "The top is a saddle that was converged on DFT's forces, with a negative curvature along its mode. DFT relaxations from its two sides gave the structures before and after it. Those could stop at 0.05 eV/Å, so either may be a shelf and no true minimum.", "top_above_the_reactants_eV": {"rev-vdW-DF2": 1.15, "r²SCAN+rVV10": 1.19, "optB88-vdW": 1.28, "RPBE": 1.27, "range": "0.13 eV, 11% of their mean size (0.13 eV without RPBE)"}, "reaction_energy_eV": {"rev-vdW-DF2": -0.04, "r²SCAN+rVV10": -0.12, "optB88-vdW": 0.09, "RPBE": 0.1, "range": "0.22 eV, of values near zero (0.21 eV without RPBE)", "signs": "differ"}, "rates": {"about": "By transition-state theory, at kT/h over the highest in free energy of the top and the two sides, with no tunnelling, diffusion or count of equivalent paths. Where two fragments meet, a constant is per site, and is to be multiplied by both coverages. The adsorbate's atoms vibrate harmonically on a rigid slab, with imaginary modes and those under 50 cm⁻¹ raised to that, which understates the entropy of what is loosely bound.", "°C": [200, 300, 400], "forward": {"rev-vdW-DF2_zero_point_change_to_the_top_eV": -0.14, "rev-vdW-DF2_prefactor_over_the_top_at_300_°C_per_s": "9.4e+12", "log10_rate_constant_per_s": {"rev-vdW-DF2": [2.0, 4.0, 5.4], "r²SCAN+rVV10": [1.7, 3.7, 5.2], "optB88-vdW": [0.7, 2.9, 4.5], "RPBE": [0.8, 3.0, 4.6], "range": [1.3, 1.1, 0.9], "range_without_RPBE": [1.3, 1.1, 0.9]}}, "backward": {"rev-vdW-DF2_zero_point_change_to_the_top_eV": 0.0, "rev-vdW-DF2_prefactor_over_the_top_at_300_°C_per_s": "6.2e+12", "log10_rate_constant_per_s": {"rev-vdW-DF2": [0.0, 2.3, 3.8], "r²SCAN+rVV10": [-1.1, 1.3, 3.0], "optB88-vdW": [0.2, 2.4, 3.9], "RPBE": [0.3, 2.5, 4.0], "range": [1.4, 1.2, 1.0], "range_without_RPBE": [1.3, 1.1, 0.9]}}}, "in_rev-vdW-DF2": {"apart": {"CHCHC(CCH)CHC*": "C to 3 Ru (×3); C to 1 Ru (×2); C to 2 Ru", "CH*": "C to 4 Ru", "CHCC(CH)CHC*": "C to 3 Ru (×3); C to 1 Ru (×2); C to 2 Ru"}, "along_the_path": {"before": {"eV_against_the_top_on_the_structures_mesh": -0.85, "parting_C8–C10_Å": 1.43, "bonded": "C to 4 Ru; C to 1 Ru (×3); C to 2 Ru (×2); C to 3 Ru"}, "top": {"eV_against_the_top_on_the_structures_mesh": 0.0, "parting_C8–C10_Å": 2.02, "bonded": "C to 4 Ru; C to 1 Ru (×2); C to 2 Ru (×3); C to 3 Ru"}, "after": {"eV_against_the_top_on_the_structures_mesh": -0.2, "parting_C8–C10_Å": 2.5, "bonded": "C to 4 Ru; C to 1 Ru (×2); C to 2 Ru (×3); C to 3 Ru"}}, "at_the_top": {"bonds_to_the_slab_Å": {"C1–Ru(s)": [2.01, 2.13, 2.17, 2.4], "C2–Ru(s)": [2.28], "C4–Ru(s)": [2.15], "C5–Ru(s)": [2.07, 2.17], "C6–Ru(s)": [2.11, 2.16], "C8–Ru(s)": [2.13, 2.14], "C10–Ru(s)": [2.04, 2.06, 2.09]}, "own_bonds_Å": {"C1–C2": 1.45, "C2–C4": 1.45, "C4–C5": 1.5, "C5–C6": 1.45, "C4–C8": 1.47}, "bader_charge_e": -1.78, "bader_charges_e": {"C1": -0.52, "C2": -0.09, "C4": -0.07, "C5": -0.26, "C6": -0.35, "C8": -0.25, "C10": -0.48}, "work_function_eV": {"clean": 4.87, "with_it": 4.48}, "d_band_centre_of_the_bonded_atoms_when_clean_eV": -1.42, "largest_move_of_a_slab_atom_Å": 0.31, "wavenumbers_cm-1": "336i 242 277 295 302 325 337 367 390 424 455 518 537 591 604 618 672 714 768 793 798 884 1019 1037 1073 1090 1151 1206 1278 2835 2957 2984 3044", "structure_Å": "C1 0.00 0.00 0.19; C2 -1.16 -0.12 1.05; H3 -1.24 -0.93 1.77; C4 -2.02 1.04 1.10; C5 -1.49 2.28 0.43; C6 -0.26 2.94 0.84; H7 -0.08 3.02 1.94; C8 -3.44 0.75 1.36; H9 -3.68 0.18 2.28; C10 -4.19 2.61 1.14; H11 -3.91 2.89 2.16; Ru(s) -0.52 -1.21 -1.49; Ru(s) -0.89 1.47 -1.49; Ru(s) 1.73 -0.96 -0.14; Ru(s) 1.29 1.73 -0.07; Ru(s) -2.86 -0.17 -0.48; Ru(s) -3.19 2.75 -0.65; Ru(s) 0.98 4.36 -0.10; Ru(s) -5.12 1.06 0.07; Ru(s) -5.48 3.71 0.01"}}, "run_times": ["a search for a fragment's poses with the learned potential PET-MAD (91 atoms): 737 s on 16 vCPUs (AMD EPYC).", "a search for a step's saddles with the learned potential PET-MAD (91 atoms): 387 s on 16 vCPUs (AMD EPYC).", "rev-vdW-DF2 search for a saddle and its ends in our DFT code, with the learned potential PET-MAD choosing the steps, 2 runs (91 atoms): 384 to 959 s each on 16 vCPUs (AMD EPYC).", "rev-vdW-DF2 relaxation of a slab in our DFT code (80 atoms): 45 s on 16 vCPUs (AMD EPYC).", "rev-vdW-DF2 single point on a slab in our DFT code, with a search for lower electronic states, 3 runs (80 to 91 atoms): 29 to 407 s each on 16 vCPUs (AMD EPYC).", "r²SCAN+rVV10 single point on a slab in our DFT code, with a search for lower electronic states, 2 runs (80 to 91 atoms): 156 to 225 s each on 16 vCPUs (AMD EPYC).", "optB88-vdW single point on a slab in our DFT code, with a search for lower electronic states, 2 runs (80 to 91 atoms): 54 to 97 s each on 16 vCPUs (AMD EPYC, Intel Xeon).", "RPBE single point on a slab in our DFT code, with a search for lower electronic states, 2 runs (80 to 91 atoms): 37 to 96 s each on 16 vCPUs (AMD EPYC, Intel Xeon).", "searches for saddles and their ends with a learned potential, and not DFT (91 atoms): 27 s on one shared H100.", "rev-vdW-DF2 force constants of an adsorbate by finite differences in our DFT code, 2 runs (91 atoms): 760 to 986 s each on 16 vCPUs (AMD EPYC, Intel Xeon)."]}